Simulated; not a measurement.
{"formula": "Ti4Ta2In", "space_group": "C2/m", "property": "relaxed structure and formation energy", "method": {"name": "r²SCAN", "program": "dft", "known_error": "On alloys and other crystals with few anions or none in our tests, it missed measured formation enthalpies by 0.05 eV per atom and volumes by 1.5% on average. Its competing phases and elements may have used any of our builds. Put on one zero, their energies agreed within 0.13 meV per atom in nine of ten, but about one magnetic run in fifty ended in another state."}, "notes": ["The values with spin–orbit coupling rest on a further run, with no atom moved and the spins started along c. All the others leave it out.", "The hull is built from a list of measured and predicted phases of these elements, in the same method. Most of those were relaxed by a learned potential and then loosely by DFT, which in a few left the potential's cell as it was.", "In our tests the cohesive energies of 22 transition metals missed by 0.4 eV per atom on average, and a compound carries its elements' errors in proportion.", "The states at the Fermi level are averaged over about 0.1 eV.", "A label such as Ti1 counts that element's sites, in the structure's order.", "The formation energy is relative to ω-Ti (lower in r²SCAN than its usual form), bcc Ta and tetragonal In.", "Our list of phases has no other structure of this formula, so none was compared.", "r²SCAN can give a metal moments that are too large, or that the real one lacks, and can choose the wrong order."], "structure": {"cell": {"a": 18.985, "b": 4.702, "c": 2.869, "beta": 95.05}, "sites": [["Ti", "4i", 0.1473, 0, 0.4337], ["Ti", "4i", 0.4247, 0, 0.3404], ["Ta", "4i", 0.2859, 0, 0.8594], ["In", "2a", 0, 0, 0]], "relaxed_in": "r²SCAN", "before_relaxation": {"source": "a calculated one from the Alexandria database", "space_group": "C2/m", "cell": {"a": 19.159, "b": 4.629, "c": 2.882, "beta": 98.01}, "sites": [["Ti", "4i", 0.1504, 0, 0.4221], ["Ti", "4i", 0.4237, 0, 0.3439], ["Ta", "4i", 0.2902, 0, 0.8891], ["In", "2a", 0, 0, 0]]}}, "values": {"formation_energy_eV_per_atom": -0.063, "energy_above_hull_meV_per_atom": 52, "cohesive_energy_eV_per_atom": 5.36, "band_gap_eV": 0.0, "states_at_fermi_level_per_eV_per_atom": 0.94, "unenhanced_sommerfeld_coefficient_mJ_per_K2_per_mol_of_atoms": 2.22, "density_g_per_cm3": 8.7, "volume_Å3_per_atom": 18.23, "magnetic_order": "ferromagnetic", "kind_of_order_is_decided_in_this_method": true, "net_moment_μB_per_formula_unit": 4.85, "formation_energy_with_spin_orbit_eV_per_atom": -0.067, "band_gap_with_spin_orbit_eV": 0.0, "states_at_fermi_level_with_spin_orbit_per_eV_per_atom": 0.97, "dimensions_of_bonding": 3, "is_polar": false, "nearest_neighbours_Å": {"Ti–Ta": 2.8, "Ti–Ti": 2.82, "In–In": 2.87}, "neighbours": {"Ti1": "6 Ta (3 at 2.80 to 2.83 and 3 at 3.23 to 3.29 Å), 6 Ti (2 at 2.82, 2 at 2.87 and 2 at 3.43 Å) and 2 In at 2.96 and 3.36 Å", "Ti2": "7 Ti (5 at 2.82 to 2.92 and 2 at 3.43 Å), 2 Ta at 2.87 and 3.14 Å and 4 In (2 at 2.96 and 2 at 3.27 Å)", "Ta": "8 Ti at 2.80 to 3.29 Å and 6 Ta (4 at 2.87 and 2 at 3.34 Å)", "In": "2 In at 2.87 Å and 12 Ti (6 at 2.96, 4 at 3.27 and 2 at 3.36 Å)"}, "lowest_mixture_of_other_formulas": [{"formula": "Ti3In", "space_group": "I4/mmm", "share_of_atoms": 0.571, "formation_energy_eV_per_atom": -0.197, "structure_is_from": "the Materials Project"}, {"formula": "Ta", "space_group": "P-42_1m", "share_of_atoms": 0.286, "formation_energy_eV_per_atom": -0.01, "lies_below_the_elements_reference": true, "structure_is_from": "the Materials Project"}, {"formula": "Ti", "share_of_atoms": 0.143}], "energy_above_that_mixture_meV_per_atom": 52}, "notes_on_the_results": {"notes": ["DFT reaches this structure both by itself and after a learned potential has taken the relaxation's first steps. No distortion of lower symmetry was looked for, except any that an order of spins or orbitals brings, so the crystal may be unstable against one."]}, "run_times": {"relaxation_and_ground_state": ["The learned potential PET-MAD, first guess at the structure, which DFT may not use (7 atoms): 13 s on 4 vCPUs (AMD EPYC).", "r²SCAN single point, 4 runs: from 11 s (7 atoms, 80 k-points, spin-polarised) to 24 s (14 atoms, 36 k-points, spin-polarised) on 4 vCPUs (AMD EPYC), summing to 67 s.", "r²SCAN single point, 31 runs (spin-polarised): from 7 s (7 atoms, 392 k-points, light settings) to 2.2 min (28 atoms, 176 k-points) on 16 vCPUs, summing to 13 min.", "r²SCAN relaxation, 9 runs: from 15 s (7 atoms, 320 k-points, spin-polarised, 3 steps) to 2.9 min (28 atoms, 72 k-points, spin-polarised, 8 steps) on 16 vCPUs (AMD EPYC), summing to 7.2 min.", "r²SCAN single point, 4 runs (14 atoms, spin-polarised, light settings): from 62 s (200 k-points) to 3.5 min (196 k-points) on 16 vCPUs (AMD EPYC), summing to 7.0 min.", "r²SCAN single point with band energies (7 atoms, 784 k-points, bands at 478 k-points, spin-polarised): 23 s on 16 vCPUs (AMD EPYC).", "r²SCAN single point with density of states (7 atoms, 144 k-points, 1,152-point k-mesh for the density of states, spin-polarised): 20 s on 16 vCPUs (AMD EPYC).", "r²SCAN+SOC single point with density of states (7 atoms, 144 k-points, 1,152-point k-mesh for the density of states): 39 s on 16 vCPUs (AMD EPYC).", "Together these used 7.7 vCPU-hours."]}}